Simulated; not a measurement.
{"formula": "Y6P2TeSe3", "space_group": "C2/m", "property": "relaxed structure and formation energy", "method": {"name": "r²SCAN", "program": "dft", "known_error": "On compounds other than oxides and halides in our tests, it missed measured formation enthalpies by 0.06 eV per atom and volumes by 1.6% on average. Its competing phases and elements may have used any of our builds. Put on one zero, their energies agreed within 0.13 meV per atom in nine of ten, but about one magnetic run in fifty ended in another state."}, "notes": ["A learned potential took the relaxation's first steps, and DFT finished it. No distortion of lower symmetry was looked for, except any that an order of spins or orbitals brings, so the crystal may be unstable against one.", "The values with spin–orbit coupling rest on a further run, with no atom moved. All the others leave it out.", "The hull is built from a list of measured and predicted phases of these elements, in the same method. Most of those were relaxed by a learned potential and then loosely by DFT, which in a few left the potential's cell as it was.", "In our tests the cohesive energies of 22 transition metals missed by 0.4 eV per atom on average, and a compound carries its elements' errors in proportion.", "The states at the Fermi level are averaged over about 0.1 eV.", "A label such as Y1 counts that element's sites, in the structure's order.", "Our list of phases has no other structure of this formula, so none was compared."], "values": {"formation_energy_eV_per_atom": -1.946, "energy_above_hull_meV_per_atom": 27, "cohesive_energy_eV_per_atom": 5.39, "band_gap_eV": 0.0, "states_at_fermi_level_per_eV_per_atom": 0.28, "unenhanced_sommerfeld_coefficient_mJ_per_K2_per_mol_of_atoms": 0.65, "density_g_per_cm3": 5.41, "volume_Å3_per_atom": 24.57, "magnetic_order": "none", "formation_energy_with_spin_orbit_eV_per_atom": -1.943, "band_gap_with_spin_orbit_eV": 0.0, "states_at_fermi_level_with_spin_orbit_per_eV_per_atom": 0.28, "dimensions_of_bonding": 3, "is_polar": false, "nearest_neighbours_Å": {"Y–P": 2.74, "Y–Se": 2.81, "Y–Te": 3.03}, "neighbours": {"Y1": "3 P (1 at 2.77 and 2 at 2.81 Å) and 3 Se (1 at 3.02 and 2 at 3.03 Å) [YP₃Se₃ octahedron, angles 85 to 93°]", "Y2": "2 P at 2.78 Å, 3 Se (1 at 2.86 and 2 at 3.04 Å) and 1 Te at 3.06 Å [YP₂Se₃Te octahedron, angles 82 to 96°]", "Y3": "1 P at 2.74 Å, 3 Se (2 at 2.81 and 1 at 3.02 Å) and 2 Te at 3.03 Å [YPSe₃Te₂ octahedron, angles 83 to 96°]", "P": "6 Y at 2.74 to 2.81 Å", "Te": "6 Y (4 at 3.03 and 2 at 3.06 Å)", "Se1": "6 Y (4 at 2.81 and 2 at 3.02 Å)", "Se2": "6 Y at 2.86 to 3.04 Å"}, "shortest_distances_of_other_pairs_Å": {"Y–Y": 3.8}, "lowest_mixture_of_other_formulas": [{"formula": "Y2PSe", "space_group": "R-3m", "share_of_atoms": 0.667, "formation_energy_eV_per_atom": -2.048, "structure_is_by_analogy": true}, {"formula": "Y2TeSe", "space_group": "P6_3/mmc", "share_of_atoms": 0.333, "formation_energy_eV_per_atom": -1.82, "structure_is_by_analogy": true}], "energy_above_that_mixture_meV_per_atom": 27}, "structure": {"cell": {"a": 17.898, "b": 4.089, "c": 8.269, "beta": 103.05}, "sites": [["Y", "4i", 0.1731, 0, 0.572], ["Y", "4i", 0.1752, 0, 0.1139], ["Y", "4i", 0.4889, 0, 0.7257], ["P", "4i", 0.3318, 0, 0.663], ["Te", "2a", 0, 0, 0], ["Se", "2c", 0, 0, 0.5], ["Se", "4i", 0.3384, 0, 0.1637]], "relaxed_in": "r²SCAN", "before_relaxation": {"source": "a calculated one from the Alexandria database", "space_group": "C2/m", "cell": {"a": 17.947, "b": 4.09, "c": 8.294, "beta": 103.01}, "sites": [["Y", "4i", 0.173, 0, 0.5723], ["Y", "4i", 0.1758, 0, 0.1142], ["Y", "4i", 0.4878, 0, 0.7251], ["P", "4i", 0.3312, 0, 0.6628], ["Te", "2a", 0, 0, 0], ["Se", "2c", 0, 0, 0.5], ["Se", "4i", 0.3391, 0, 0.1639]]}}, "notes_on_the_results": {"notes": ["Through its 3 P and 3 Se, Y1 shares edges with 12 Y, and corners with 6 Y (Y–P/Se–Y 172 to 180°). Through its 2 P, 1 Te and 3 Se, Y2 shares edges with 12 Y, and corners with 6 Y (Y–P/Se/Te–Y 171 to 180°). Through its 1 P, 2 Te and 3 Se, Y3 shares edges with 12 Y, and corners with 6 Y (Y–P/Se/Te–Y 171 to 180°).", "The formation energy is relative to hcp Y (ferromagnetic in r²SCAN, unlike the real metal; the moments lower that metal by about 40 meV per Y atom), black P (measured enthalpies usually start from red P or else from white P, which lies higher), trigonal Te and trigonal Se.", "No lower state came from starting with parallel spins."]}, "run_times": {"relaxation_and_ground_state": ["The learned potential PET-MAD, first guess at the structure, which DFT may not use (12 atoms): 16 s on 4 vCPUs (AMD EPYC).", "r²SCAN single point, 2 runs (12 atoms): 22 s (36 k-points, spin-polarised) and 23 s (135 k-points, light settings) on 4 vCPUs.", "r²SCAN single point, 3 runs (12 atoms): from 9 s to 12 s (both of those: 135 k-points, spin-polarised, light settings) on 16 vCPUs (AMD EPYC), summing to 31 s.", "r²SCAN relaxation (12 atoms, 162 k-points, 5 steps): 15 s on 16 vCPUs (AMD EPYC).", "r²SCAN single point with band energies (12 atoms, 160 k-points, bands at 225 k-points): 15 s on 16 vCPUs (AMD EPYC).", "r²SCAN single point with density of states (12 atoms, 80 k-points, 640-point k-mesh for the density of states): 17 s on 16 vCPUs (AMD EPYC).", "r²SCAN+SOC single point with density of states (12 atoms, 80 k-points, 640-point k-mesh for the density of states): 41 s on 16 vCPUs (AMD EPYC).", "Together these used 36 vCPU-minutes."]}}